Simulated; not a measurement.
{"formula": "Ag3NiCl6", "space_group": "R-3", "property": "relaxed structure and formation energy", "method": {"name": "r²SCAN+U (U = 2.4 eV on Ni)", "program": "dft", "known_error": "On oxides and halides with a U in our tests, it missed measured formation enthalpies by 0.03 eV per atom and volumes by 1% on average. Its competing phases and elements may have used any of our builds. Put on one zero, their energies agreed within 0.13 meV per atom in nine of ten, but about one magnetic run in fifty ended in another state."}, "notes": ["DFT took every step of the relaxation. No distortion of lower symmetry was looked for, except any that an order of spins or orbitals brings, so the crystal may be unstable against one.", "The hull is built from a list of measured and predicted phases of these elements, in the same method. Most of those were relaxed by a learned potential and then loosely by DFT, which in a few left the potential's cell as it was.", "The energies of the metals with a U, and of O₂, F₂ and Cl₂, each have a shift that is fitted to measured formation enthalpies.", "The states at the Fermi level are averaged over about 0.1 eV.", "A label such as Ni1 counts that element's sites, in the structure's order.", "The formation energy is relative to fcc Ag, Ni's fitted energy and Cl₂'s fitted energy.", "Our list of phases has no other structure of this formula, so none was compared.", "r²SCAN+U can choose the wrong magnetic order, or give one to a crystal that really has none."], "caution": "Some of these results are doubtful; see the notes after them.", "structure": {"cell": {"a": 11.083, "c": 12.538}, "sites": [["Ag", "18f", 0.0458, 0.2811, 0.1981], ["Ni", "3a", 0, 0, 0], ["Ni", "3b", 0, 0, 0.5], ["Cl", "18f", 0.0025, 0.1839, 0.3929], ["Cl", "18f", 0.0126, 0.1803, 0.885]], "relaxed_in": "r²SCAN+U (U = 2.4 eV on Ni)", "before_relaxation": {"source": "a calculated one from the Alexandria database", "space_group": "R-3", "cell": {"a": 11.085, "c": 12.77}, "sites": [["Ag", "18f", 0.0444, 0.2796, 0.1994], ["Ni", "3a", 0, 0, 0], ["Ni", "3b", 0, 0, 0.5], ["Cl", "18f", 0.0121, 0.1858, 0.3968], ["Cl", "18f", 0.022, 0.1803, 0.8937]]}}, "values": {"formation_energy_eV_per_atom": -0.685, "energy_above_hull_meV_per_atom": 57, "band_gap_eV": 0.0, "states_at_fermi_level_per_eV_per_atom": 0.38, "unenhanced_sommerfeld_coefficient_mJ_per_K2_per_mol_of_atoms": 0.9, "density_g_per_cm3": 4.44, "volume_Å3_per_atom": 22.23, "magnetic_order": "ferromagnetic", "kind_of_order_is_decided_in_this_method": false, "net_moment_μB_per_formula_unit": 1.0, "dimensions_of_bonding": 3, "is_polar": false, "nearest_neighbours_Å": {"Ni–Cl": 2.41, "Ag–Cl": 2.6}, "neighbours": {"Ag": "6 Cl at 2.60 to 2.97 Å", "Ni1": "6 Cl at 2.41 Å [NiCl₆ octahedron]", "Ni2": "6 Cl at 2.43 Å [NiCl₆ octahedron]", "Cl1": "1 Ni at 2.43 Å and 3 Ag (2 at 2.62 and 1 at 2.97 Å)", "Cl2": "1 Ni at 2.41 Å and 3 Ag (2 at 2.60 and 1 at 2.92 Å)"}, "shortest_distances_of_other_pairs_Å": {"Ag–Ni": 3.81, "Ag–Ag": 3.93}, "lowest_mixture_of_other_formulas": [{"formula": "Ag3Cl4", "space_group": "P-1", "share_of_atoms": 0.7, "formation_energy_eV_per_atom": -0.613, "structure_is_by_analogy": true}, {"formula": "NiCl2", "space_group": "R-3m", "share_of_atoms": 0.3, "formation_energy_eV_per_atom": -1.044, "structure_is_from": "the Materials Project"}], "energy_above_that_mixture_meV_per_atom": 57}, "notes_on_the_results": {"notes": ["Through its 6 Cl, Ag shares edges with 4 Ag and 2 Ni, and corners with 4 Ag (Ag–Cl–Ag 118 to 131°) and 2 Ni. Through its 6 Cl, each Ni shares edges with 6 Ag, and corners with 6 Ag.", "Started from a learned potential's guess instead, DFT relaxes the crystal into another form, which isn't clearly lower.", "The magnetic order is undecided, since the lowest states are too close to rank with confidence.", "Occupations of the d shells' natural orbitals, out of 1 for each spin, with U = 2.4 eV on Ni: Ni1, majority 1.00 × 3, 0.99 × 2 and minority 1.00 × 3, 0.18 × 2; Ni2, majority 1.00 × 3, 0.99 × 2 and minority 1.00 × 3, 0.17 × 2.", "The electrons with a U may settle in several states, and this is the lowest that a search found in this cell.", "The crystal comes out as a metal with its U, which suits insulators: a U favours moments, and an order of charges or orbitals that would open a gap can be missed."]}, "run_times": {"relaxation_and_ground_state": ["The learned potential PET-OMat, first guess at the structure, which DFT may not use (20 atoms): 13 s on 4 vCPUs (AMD EPYC).", "r²SCAN+U single point, 10 runs (20 atoms): from 19 s (54 k-points, light settings) to 56 s (3×3×3 k-mesh, spin-polarised) on 4 vCPUs (Intel Xeon), summing to 5.3 min.", "r²SCAN+U single point, 62 runs (spin-polarised): from 8 s (20 atoms, 54 k-points, light settings) to 3.4 min (40 atoms, 5×5×5 k-mesh) on 16 vCPUs, summing to 40 min.", "r²SCAN+U search for the lowest filling of the orbitals, 4 runs (20 atoms, 2×2×2 k-mesh, spin-polarised, light settings): 22 to 55 s each on 4 vCPUs (Intel Xeon), summing to 2.5 min.", "r²SCAN+U relaxation, 3 runs (20 atoms, spin-polarised): from 28 s (100 k-points, 5 steps) to 76 s (108 k-points, 7 steps) on 16 vCPUs (Intel Xeon), summing to 2.2 min.", "r²SCAN+U single point with band energies, 3 runs (20 atoms, 250 k-points, spin-polarised): from 29 s (bands at 15 k-points) to 90 s (bands at 68 k-points) on 16 vCPUs (Intel Xeon), summing to 3.3 min.", "Together these used 13 vCPU-hours."]}}